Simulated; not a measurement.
{"formula": "Ba2Ag8S7", "space_group": "Pmn2_1", "property": "orbital make-up of the electronic states", "method": {"name": "r²SCAN, with Löwdin's projections of the states", "program": "our DFT code", "known_error": "In our tests on 61 crystals, our DFT code and VASP agreed within 0.05 eV on a centre and 1 point on a share nine times in ten, but another choice of orbitals often changes a share by 10 to 60% of itself, and typically moves a centre by 0.1 eV, or by 0.3 for an early metal's d and 0.7 for a metal's p."}, "notes": ["Our DFT code projects the states on free atoms' orbitals, made orthogonal by Löwdin's method, and our own script averages over energy, so counts and shares are approximate.", "A shell's centre is the mean energy of the middle 80% of its filled states, over all its element's atoms, and its marks are the means around their 10% and 90% points. Its count includes its share of the bonds, so a formally empty shell has one too.", "Energies are from the valence-band top, and states are counted down to −12 eV, or −17 for Ba 5p and S 3p. A shell may have gaps between its marks, so its centre is a mean and needn't be a level. Weight in a distant band can pull a mark far out, and the centre too.", "The shares of the highest filled and the lowest empty state are means over any states that are degenerate with them. Those within 0.3 eV can differ, since a flatter band nearby can outweigh that state.", "The empty d shell of Ba is projected on for the shares, and not for the counts.", "The d shell of Ba is wide enough to take in part of the neighbours' states, so its weight in the filled states can be too high.", "These states are calculated without spin–orbit coupling, which would split Ba 5p.", "The remaining notes are on the crystal's structure and ground state.", "r²SCAN puts Cu's and Ag's filled d levels too high, so such a compound's gap is typically 0.6 to 1.1 eV too narrow, and can close."], "caution": "Some of these results are doubtful; see the notes after them.", "structure": {"cell": {"a": 15.864, "b": 10.864, "c": 4.422}, "sites": [["Ag", "2a", 0, 0.08, 0], ["Ag", "2a", 0, 0.7053, 0.0966], ["Ag", "4b", 0.1065, 0.9837, 0.4936], ["Ag", "4b", 0.1454, 0.7017, 0.4845], ["Ag", "4b", 0.212, 0.8708, 0.9923], ["Ba", "4b", 0.1363, 0.3807, 0.9887], ["S", "2a", 0, 0.2996, 0.4828], ["S", "2a", 0, 0.4973, 0.4909], ["S", "2a", 0, 0.8066, 0.6046], ["S", "4b", 0.1539, 0.0814, 0.0031], ["S", "4b", 0.2209, 0.6464, 0.9913]], "relaxed_in": "r²SCAN", "starting_structure": "a calculated one from the Materials Project"}, "values": {"filled_shells": {"Ag 4d": {"electrons_per_atom": 9.8, "centre_eV": -3.72, "lower_mark_eV": -5.0, "upper_mark_eV": -2.1}, "Ba 5p": {"electrons_per_atom": 6.0, "centre_eV": -12.74, "lower_mark_eV": -13.5, "upper_mark_eV": -11.9}, "S 3p": {"electrons_per_atom": 5.0, "centre_eV": -2.92, "lower_mark_eV": -5.4, "upper_mark_eV": -0.8}}, "shares_within_0.3_eV_of_the_valence_band_top_percent": {"S 3p": 64, "Ag 4d": 29, "Ba 5d": 2, "the rest": 5}, "shares_within_0.3_eV_of_the_conduction_band_bottom_percent": {"S 3p": 37, "Ag 4d": 8, "Ba 5d": 3, "the rest": 51}, "shares_of_the_highest_filled_state_percent": {"S 3p": 67, "Ag 4d": 28, "Ba 5d": 1, "the rest": 3}, "shares_of_the_lowest_empty_state_percent": {"S 3p": 36, "Ag 4d": 3, "Ba 5d": 2, "the rest": 59}}, "ground_state": {"method": "r²SCAN", "program": "our DFT code", "energy_above_hull_meV_per_atom": 0, "magnetic_order": "none"}, "notes_on_the_results": {"notes": ["The highest energy at which Ba 5p holds most of the states is −12.45 eV, and the next band begins 0.30 eV above that.", "The rest of the states lies in shells that aren't named, such as most elements' outer s, or in no orbital, as between the atoms. At the conduction-band bottom it is so large that the named shells are a poor description. Most metals' empty p shells aren't projected on, so their neighbours' counts and shares take in part of that weight."]}, "run_times": {"this_property": ["Our DFT code, r²SCAN single point with density of states, 2 runs (34 atoms, 54 k-points, 260-point k-mesh for the density of states): 6.6 to 9.4 min each on 16 vCPUs (Intel Xeon).", "Of these, the runs added for the analysis of the shells (methods run: r²SCAN) used 2.5 vCPU-hours.", "Of these, the runs added for the analysis of the band edges (methods run: r²SCAN) used 1.8 vCPU-hours.", "A calculation may also rest on runs that weren't added for it."]}}